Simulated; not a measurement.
{"formula": "Rb2NaCaBr5", "space_group": "Cmc2_1", "property": "spin–orbit splittings at the band edges", "method": {"name": "r²SCAN with spin–orbit coupling", "program": "dft", "known_error": "In our tests on 11 semiconductors with no atom heavier than tellurium, r²SCAN's split-off energies were typically 5% under the measured ones (in Carrier and Wei, arXiv:cond-mat/0403409), while its gaps are usually too narrow, and its spin splittings have had only one test against measurement (Sakano et al., arXiv:1205.3005)."}, "notes": ["The bands, and so the gap, were made self-consistent with spin–orbit coupling, with no atom moved.", "Coordinates of k are in the reciprocal axes of the conventional cell.", "The remaining notes are on the crystal's structure and ground state.", "The gap of a halide in r²SCAN+rVV10 is typically 25 to 35% too narrow, by our tests."], "caution": "The crystal's structure or ground state is in some doubt; see the notes after the results.", "structure": {"cell": {"a": 4.446, "b": 19.08, "c": 14.161}, "sites": [["Rb", "4a", 0, 0.1049, 0], ["Rb", "4a", 0, 0.1351, 0.3885], ["Na", "4a", 0, 0.4821, 0.2242], ["Ca", "4a", 0, 0.2108, 0.6754], ["Br", "4a", 0, 0.0648, 0.6292], ["Br", "4a", 0, 0.2785, 0.0391], ["Br", "4a", 0, 0.309, 0.3095], ["Br", "4a", 0, 0.3618, 0.6904], ["Br", "4a", 0, 0.4939, 0.9136]], "relaxed_in": "r²SCAN+rVV10", "starting_structure": "a calculated one from the Alexandria database"}, "values": {"r²SCAN_gap_without_the_coupling_eV": 4.83, "r²SCAN_gap_with_the_coupling_eV": 4.69, "valence_top_at": "near k = (0.03, 0.03, 0)", "conduction_bottom_at": "Γ", "valence_spin_splitting_meV": 15, "valence_spin_splitting_coefficient_α_eV_Å": 0.21, "conduction_spin_splitting_meV": 0, "conduction_spin_splitting_coefficient_α_eV_Å": "under 0.05"}, "ground_state": {"method": "r²SCAN+rVV10", "program": "dft", "energy_above_hull_meV_per_atom": 33, "magnetic_order": "none"}, "notes_on_the_results": {"notes": ["Without the coupling, neither edge is a threefold level that lies clear of the other bands, so no split-off energy is given.", "Spins at the valence edge: the band's two branches lie 15 meV apart. The edge lies 0.040 Å⁻¹ from Γ, where time reversal makes them meet, and 5.3 meV higher than the band there. Near Γ they part by 2αk, with a linear coefficient α of 0.21 eV Å along [1 0 0] and next to nothing across it. The spins keep mostly to one axis, along [0 1 0]. Their component along it makes up 100% of their squared length, with each direction of k weighted by its splitting squared. Rashba's pattern makes up 50% of the spins' squared length, with the same weights.", "Spins at the conduction edge: the band's two branches lie within 1 meV of each other. Near Γ they have no splitting that is linear in k, or one with a coefficient under 0.05 eV Å.", "The remaining notes are on the crystal's structure and ground state.", "The crystal's relaxation moved far from the starting structure."]}, "run_times": {"this_property": ["r²SCAN single point, 2 runs (18 atoms): 11 s (20 k-points) and 24 s (80 k-points) on 4 vCPUs (AMD EPYC).", "r²SCAN single point with band energies, 2 runs (18 atoms, 20 k-points): 13 s (bands at 54 k-points) and 20 s (bands at 24 k-points) on 16 vCPUs.", "r²SCAN+SOC single point with band energies (18 atoms, 20 k-points, with a search for the band edges over many further k-points): 3.3 min on 16 vCPUs (Intel Xeon).", "Together these used 64 vCPU-minutes."]}}